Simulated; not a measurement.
{"material": "amorphous SiO₂/largely crystalline HfO₂ with an oxide layer of 50% Nb and 50% Sn", "family": "dipole layers between amorphous silica and largely crystalline hafnia", "design": {"dopant": "Sn", "codopant": "Nb", "share": 50}, "added_cations_1e14_per_cm2": {"Nb": 3.63, "Sn": 3.63}, "method": "Learned potentials made this structure. NEP89 quenched the two films, and PET-MAD relaxed them, and then, with every mass set to 25 u, melted the middle of the stack at 5000 K, held it at 3200 K for 4.5 ps, cooled it to 1400 K in 9 ps and then to 100 K, and relaxed it. r²SCAN at 500 eV (PAW, Γ point, dipole correction) then relaxed it for up to 12 steps, towards 0.12 eV/Å. Atoms tagged 0 stayed where the potentials put them, and those tagged 2 moved as one body. The undoped stacks' and crystalline oxides' values were calculated beforehand in the DFT code, with the same PAW files. A threshold shift is the vacuum step of a blank, which is the same stack with a layer of HfO₂, less this stack's.", "check_against_measurements": "This method missed its check: for six elements, differences between mean shifts were 0.32 V off, where 0.25 was allowed and predicting no change gives 0.44. That supports a large change's direction, and not its size. The other quantities are unchecked. No measured shift was compared for Nb. No measured shift was compared for Sn.", "limits": "There is no silicon channel, gate metal or fixed charge, and the layer was put at the interface by hand. The potentials have no explicit long-range electrostatics. PET-MAD's energies favour large dipoles more than r²SCAN's do, so it probably exaggerates differences between layers. The slab's free faces can set its gap. The melt's height is fixed by an assumed volume for each oxide, which the added thickness mostly repeats.", "note": "This is one small glass. Its step scatters from glass to glass by 0.6 to 1.2 V, depending on the layer, so only the mean of many is a prediction. A state's shares are as the DFT code divides it among the atoms, and another division would give other shares.", "zero_of_the_shifts": "The blank only adds HfO₂ to HfO₂, which should shift nothing, yet its vacuum step lies 0.26 ± 0.05 V from that of the stack with no layer, for an unknown cause. So the zero of these shifts is unsure by about that much, and those from the blank were mostly more negative than the measured ones. This layer's mean shift is negative from the blank and positive from the stack with no layer, so the calculation doesn't show which way it moves a threshold.", "threshold_shift_of_all_cells_V": {"mean": -0.095, "standard_error": 0.073, "cells": 119, "mean_from_the_stack_with_no_layer": 0.182}, "r2SCAN": {"vacuum_step_hafnia_less_silica_eV": -2.371, "slab_gap_eV": 3.088, "highest_filled_state_shares": {"Si": 0.02, "O": 0.96, "Hf": 0.01, "Sn": 0.01, "Nb": 0.0}, "lowest_empty_state_shares": {"Si": 0.0, "O": 0.33, "Hf": 0.07, "Sn": 0.03, "Nb": 0.57}, "threshold_shift_V": 0.587, "largest_force_left_eV_per_angstrom": 0.082, "dopants": {"Nb": {"effective_coordination_number": 4.59, "oxygen_bond_angstrom": 1.915, "share_of_its_oxygens_on_Si": 0.16, "share_of_its_oxygens_on_Hf": 0.58}, "Sn": {"effective_coordination_number": 4.92, "oxygen_bond_angstrom": 2.022, "share_of_its_oxygens_on_Si": 0.16, "share_of_its_oxygens_on_Hf": 0.53}}, "Si_O_Si_bridges": 43, "oxygens_on_one_Si": 10, "O_O_bonds": 0}, "structure_from_the_learned_potentials": {"cell_angstrom": [10.5, 10.5, 30.0], "elements": "Si Si Si O O Si O Si O O O O O Si O Si O Si O O O Si O O Si O O O O O Si Si Si O Si Si O Si O O O O Si O Si O O O O O Si Si O O O Si Si O O O Si O O Si O O O O O O O O O O Hf O Hf Hf Hf O O Hf O O O O O O Hf Hf O Hf Hf O O Hf Hf O O Hf Hf Hf O O O Hf O Hf O Hf Hf O O O O O Hf O O Hf O O O O O O O O O O Hf O O O O O Hf O O Hf O O O Hf Sn O O O O O O Nb Sn Nb O Nb Nb O O Sn O O O O O O O O Sn O", "tags": "01111111100001010101110111110010001100111110011111000000000100001001011121112222112112211221212212122121211122121112112211112121121122212122222111111111111111111111111111", "positions_angstrom": [[6.223, 4.49, 6.7], [5.947, 4.317, 9.775], [8.377, 2.625, 10.574], [3.627, 2.511, 12.455], [7.57, 5.751, 12.825], [1.104, 5.566, 11.001], [1.008, 4.924, 9.509], [6.219, 5.379, 13.654], [10.107, 5.588, 11.71], [4.187, 0.811, 6.049], [7.568, 8.087, 6.151], [6.368, 3.982, 8.228], [7.666, 4.291, 5.952], [4.247, 8.776, 11.71], [9.73, 7.758, 7.632], [4.553, 1.202, 12.15], [4.166, 2.169, 8.244], [7.389, 0.75, 12.355], [9.373, 4.705, 7.886], [7.831, 10.295, 13.572], [7.465, 3.86, 17.65], [2.55, 4.406, 15.428], [4.89, 8.663, 6.504], [2.587, 5.818, 14.726], [8.813, 6.555, 12.096], [5.962, 5.886, 10.074], [8.085, 7.223, 10.762], [7.151, 10.431, 10.98], [3.679, 10.112, 8.343], [10.27, 10.38, 7.36], [7.497, 0.171, 9.408], [9.988, 9.17, 8.374], [6.169, 7.696, 6.96], [6.127, 0.39, 8.525], [6.577, 7.364, 10.122], [3.825, 4.056, 11.85], [9.416, 6.224, 5.603], [9.2, 7.764, 6.098], [9.726, 3.388, 10.245], [2.353, 4.782, 11.765], [0.778, 9.48, 11.656], [1.472, 7.11, 10.792], [1.564, 8.69, 10.484], [8.571, 9.499, 9.051], [10.389, 3.931, 8.899], [5.648, 8.36, 11.0], [8.252, 1.594, 9.329], [7.081, 3.574, 10.661], [3.139, 9.022, 10.562], [4.489, 8.377, 16.093], [9.216, 4.729, 6.256], [3.746, 9.859, 6.723], [6.428, 7.874, 8.584], [5.076, 3.48, 6.094], [2.205, 9.547, 6.182], [0.645, 10.102, 6.027], [0.906, 2.618, 6.357], [0.977, 9.071, 8.994], [0.717, 1.18, 5.555], [4.484, 3.888, 10.36], [3.995, 2.358, 6.623], [5.842, 6.102, 6.662], [2.51, 2.918, 6.231], [4.596, 0.791, 9.006], [4.518, 1.029, 10.551], [0.59, 2.769, 7.977], [10.373, 3.712, 5.68], [1.63, 3.278, 14.613], [10.183, 8.895, 5.332], [3.88, 7.542, 12.639], [6.024, 1.542, 12.727], [2.73, 1.507, 19.078], [9.686, 4.657, 22.846], [6.347, 5.67, 19.371], [6.057, 1.971, 20.582], [0.435, 1.822, 16.856], [0.937, 0.522, 23.139], [6.186, 8.43, 24.236], [2.682, 3.184, 24.238], [6.186, 9.904, 22.847], [9.524, 8.811, 18.776], [9.807, 1.968, 20.574], [6.185, 1.932, 22.654], [1.016, 0.787, 20.97], [1.842, 4.428, 16.882], [4.434, 1.887, 24.611], [0.935, 1.892, 24.612], [4.239, 8.55, 20.596], [2.897, 10.134, 20.02], [9.685, 3.186, 24.239], [2.687, 9.907, 22.853], [9.672, 7.545, 20.52], [6.182, 3.182, 24.238], [0.488, 6.836, 17.07], [0.935, 7.14, 24.612], [9.688, 8.435, 24.24], [0.354, 8.999, 13.532], [2.686, 1.934, 22.653], [7.79, 8.578, 20.62], [4.435, 0.52, 23.138], [4.433, 5.768, 23.132], [7.69, 9.999, 19.014], [6.188, 7.18, 22.649], [4.625, 3.38, 20.58], [7.931, 1.887, 24.61], [8.646, 0.103, 15.309], [9.864, 8.922, 15.543], [2.519, 2.658, 20.668], [7.936, 7.137, 24.605], [0.934, 5.773, 23.136], [6.006, 7.501, 20.464], [0.931, 4.334, 24.665], [7.904, 3.318, 20.404], [9.458, 6.261, 18.937], [4.678, 3.127, 18.014], [4.434, 4.328, 24.66], [1.039, 5.317, 18.42], [8.534, 2.018, 15.611], [9.691, 1.936, 22.655], [2.686, 8.432, 24.238], [2.887, 6.448, 18.689], [2.992, 1.026, 15.997], [3.712, 9.851, 18.292], [7.893, 0.761, 20.994], [7.934, 4.33, 24.661], [8.187, 6.025, 21.021], [9.688, 9.907, 22.852], [0.83, 6.206, 20.836], [9.92, 3.875, 18.632], [6.184, 4.654, 22.846], [2.661, 7.149, 20.54], [6.313, 8.264, 18.569], [4.437, 7.135, 24.605], [2.684, 7.184, 22.652], [9.696, 7.186, 22.652], [9.056, 1.17, 18.777], [7.934, 5.769, 23.134], [1.441, 8.701, 20.246], [2.682, 4.656, 22.85], [7.935, 0.518, 23.139], [4.437, 9.577, 24.663], [7.934, 9.579, 24.664], [0.938, 9.582, 24.668], [4.345, 4.859, 19.039], [5.966, 7.277, 16.746], [6.64, 4.217, 14.738], [1.967, 8.533, 14.372], [6.099, 0.829, 18.92], [4.374, 0.774, 21.066], [9.45, 7.663, 13.074], [4.245, 10.17, 12.632], [9.491, 7.877, 17.077], [3.633, 7.468, 14.563], [1.387, 1.573, 15.355], [5.194, 5.457, 17.16], [5.736, 3.576, 16.277], [8.084, 4.879, 19.368], [0.173, 0.457, 14.331], [7.871, 9.832, 16.964], [9.081, 2.588, 17.369], [5.671, 6.61, 14.598], [4.036, 3.738, 15.45], [4.428, 6.023, 20.946], [7.944, 6.93, 16.616], [5.743, 1.718, 16.261], [4.96, 4.825, 12.756], [8.522, 1.862, 12.0], [0.65, 3.32, 20.919], [4.303, 1.1, 17.623], [2.452, 4.252, 19.483]]}, "structure_after_r2SCAN": {"cell_angstrom": [10.5, 10.5, 30.0], "elements": "Si Si Si O O Si O Si O O O O O Si O Si O Si O O O Si O O Si O O O O O Si Si Si O Si Si O Si O O O O Si O Si O O O O O Si Si O O O Si Si O O O Si O O Si O O O O O O O O O O Hf O Hf Hf Hf O O Hf O O O O O O Hf Hf O Hf Hf O O Hf Hf O O Hf Hf Hf O O O Hf O Hf O Hf Hf O O O O O Hf O O Hf O O O O O O O O O O Hf O O O O O Hf O O Hf O O O Hf Sn O O O O O O Nb Sn Nb O Nb Nb O O Sn O O O O O O O O Sn O", "tags": "01111111100001010101110111110010001100111110011111000000000100001001011121112222112112211221212212122121211122121112112211112121121122212122222111111111111111111111111111", "positions_angstrom": [[6.223, 4.49, 6.7], [5.914, 4.301, 9.769], [8.362, 2.626, 10.573], [3.542, 2.474, 12.442], [7.456, 5.678, 12.902], [1.021, 5.555, 11.028], [0.965, 4.962, 9.517], [6.075, 5.319, 13.694], [10.015, 5.54, 11.737], [4.187, 0.811, 6.049], [7.568, 8.087, 6.151], [6.368, 3.982, 8.228], [7.666, 4.291, 5.952], [4.181, 8.762, 11.721], [9.73, 7.758, 7.632], [4.488, 1.18, 12.143], [4.166, 2.169, 8.244], [7.317, 0.736, 12.322], [9.373, 4.705, 7.886], [7.68, 10.218, 13.522], [7.067, 3.705, 17.689], [2.246, 4.35, 15.354], [4.89, 8.663, 6.504], [2.302, 5.783, 14.686], [8.688, 6.466, 12.122], [5.839, 5.873, 10.047], [7.974, 7.137, 10.792], [7.113, 10.406, 10.956], [3.679, 10.112, 8.343], [10.27, 10.38, 7.36], [7.492, 0.167, 9.396], [9.988, 9.17, 8.374], [6.169, 7.696, 6.96], [6.127, 0.39, 8.525], [6.49, 7.334, 10.114], [3.749, 4.011, 11.826], [9.416, 6.224, 5.603], [9.2, 7.764, 6.098], [9.73, 3.362, 10.244], [2.28, 4.749, 11.757], [0.64, 9.47, 11.653], [1.365, 7.112, 10.867], [1.485, 8.684, 10.51], [8.571, 9.499, 9.051], [10.389, 3.931, 8.899], [5.566, 8.338, 10.991], [8.234, 1.594, 9.336], [7.082, 3.603, 10.657], [3.052, 9.022, 10.604], [4.204, 8.273, 16.099], [9.216, 4.729, 6.256], [3.746, 9.859, 6.723], [6.428, 7.874, 8.584], [5.076, 3.48, 6.094], [2.205, 9.547, 6.182], [0.645, 10.102, 6.027], [0.906, 2.618, 6.357], [0.977, 9.071, 8.994], [0.717, 1.18, 5.555], [4.464, 3.829, 10.366], [3.995, 2.358, 6.623], [5.842, 6.102, 6.662], [2.51, 2.918, 6.231], [4.596, 0.791, 9.006], [4.484, 0.999, 10.551], [0.59, 2.769, 7.977], [10.373, 3.712, 5.68], [1.302, 3.238, 14.559], [10.183, 8.895, 5.332], [3.813, 7.525, 12.651], [5.963, 1.542, 12.702], [2.346, 1.352, 19.095], [9.275, 4.524, 22.884], [5.959, 5.506, 19.383], [5.671, 1.813, 20.612], [0.067, 1.793, 16.853], [0.526, 0.389, 23.177], [5.775, 8.298, 24.274], [2.271, 3.051, 24.276], [5.775, 9.772, 22.885], [9.142, 8.67, 18.831], [9.411, 1.77, 20.618], [5.774, 1.799, 22.692], [0.618, 0.635, 21.01], [1.56, 4.352, 16.829], [4.023, 1.755, 24.649], [0.525, 1.76, 24.65], [3.878, 8.386, 20.592], [2.574, 9.963, 19.988], [9.275, 3.053, 24.277], [2.276, 9.774, 22.891], [9.26, 7.389, 20.562], [5.772, 3.05, 24.276], [0.139, 6.723, 17.124], [0.525, 7.008, 24.65], [9.278, 8.302, 24.278], [0.138, 8.98, 13.498], [2.275, 1.802, 22.691], [7.393, 8.446, 20.667], [4.025, 0.388, 23.176], [4.022, 5.636, 23.17], [7.296, 9.832, 19.02], [5.778, 7.048, 22.687], [4.244, 3.212, 20.547], [7.521, 1.755, 24.648], [8.346, -0.048, 15.322], [9.612, 8.822, 15.593], [2.107, 2.503, 20.677], [7.526, 7.005, 24.643], [0.524, 5.641, 23.174], [5.645, 7.318, 20.49], [0.521, 4.202, 24.703], [7.546, 3.174, 20.42], [9.068, 6.123, 19.0], [4.25, 3.017, 17.959], [4.023, 4.196, 24.698], [0.696, 5.156, 18.367], [8.147, 1.853, 15.641], [9.281, 1.804, 22.693], [2.276, 8.3, 24.276], [2.51, 6.292, 18.724], [2.609, 0.959, 16.006], [3.392, 9.73, 18.257], [7.49, 0.616, 21.028], [7.523, 4.197, 24.699], [7.749, 5.896, 21.053], [9.277, 9.774, 22.89], [0.436, 6.09, 20.929], [9.529, 3.803, 18.546], [5.774, 4.522, 22.884], [2.269, 6.989, 20.576], [5.969, 8.098, 18.59], [4.026, 7.003, 24.643], [2.274, 7.051, 22.69], [9.286, 7.054, 22.69], [8.666, 1.029, 18.791], [7.524, 5.636, 23.172], [1.115, 8.564, 20.204], [2.272, 4.524, 22.888], [7.525, 0.386, 23.177], [4.027, 9.445, 24.701], [7.523, 9.446, 24.702], [0.527, 9.45, 24.706], [3.961, 4.712, 19.03], [5.656, 7.139, 16.738], [6.402, 4.135, 14.793], [1.768, 8.522, 14.307], [5.731, 0.707, 18.934], [3.986, 0.622, 21.098], [9.294, 7.599, 13.092], [4.195, 10.151, 12.644], [9.155, 7.78, 17.102], [3.393, 7.408, 14.529], [1.033, 1.55, 15.35], [4.834, 5.338, 17.158], [5.388, 3.472, 16.251], [7.709, 4.73, 19.376], [-0.147, 0.39, 14.364], [7.547, 9.647, 16.974], [8.693, 2.441, 17.385], [5.484, 6.541, 14.63], [3.727, 3.676, 15.371], [4.036, 5.864, 20.983], [7.636, 6.792, 16.656], [5.366, 1.608, 16.256], [4.845, 4.796, 12.755], [8.469, 1.84, 12.0], [0.217, 3.165, 20.875], [3.926, 1.006, 17.612], [2.06, 4.09, 19.486]]}, "run_times": ["melt and quench of 2 cells with the learned potential PET-MAD, 64 runs (170 atoms): 2,131 to 8,545 s each on 4 vCPUs (AMD EPYC, Intel Xeon).", "r²SCAN relaxation, 128 runs (170 atoms): 104 to 881 s each on 16 vCPUs (AMD EPYC, Intel Xeon).", "HSE06 single point, 3 runs (170 atoms): 659 to 1,040 s each on 16 vCPUs (AMD EPYC, Intel Xeon)."]}